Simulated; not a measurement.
{"formula": "C4H6F4O2", "space_group": "P2_1/c", "property": "relaxed structure and formation energy", "method": {"name": "r²SCAN+rVV10", "program": "dft", "known_error": "On molecular and organic crystals with hydrogen in our tests, none with a Hubbard U, it put 14 formation energies 0.1 eV per atom below their measured enthalpies, and made volumes 5% too small, on average. Its competing phases and elements may have used any of our builds. Put on one zero, their energies agreed within 0.13 meV per atom in nine of ten, but about one magnetic run in fifty ended in another state."}, "notes": ["The hull is built from a list of measured and predicted phases of these elements, in the same method. Most of those were relaxed by a learned potential and then loosely by DFT, which in a few left the potential's cell as it was.", "The formation energy leaves out zero-point energy, which matters with so much hydrogen.", "The cohesive energy is relative to free atoms, and not to free molecules.", "An organic compound can lie far above the hull and still keep, since its bonds change only over high barriers.", "The groups are judged by their atoms' distances, and leave out bonds to metals.", "A label such as C1 counts that element's sites, in the structure's order.", "The formation energy is relative to graphite, H₂ molecules, O₂ molecules and F₂ molecules.", "Our list of phases has no other structure of this formula, so none was compared.", "In a crystal of molecules, the gap in r²SCAN+rVV10 was typically 35 to 45% narrower than by G₀W₀ in our tests."], "values": {"formation_energy_eV_per_atom": -0.947, "energy_above_hull_meV_per_atom": 243, "cohesive_energy_eV_per_atom": 4.33, "band_gap_eV": 6.52, "gap_is_direct": true, "least_direct_gap_eV": 6.52, "density_g_per_cm3": 2.0, "volume_Å3_per_atom": 8.39, "magnetic_order": "none", "covalent_groups_of_non_metals_per_formula_unit": {"C4H6F4O2": 1}, "dimensions_of_bonding": 0, "is_polar": false, "nearest_neighbours_Å": {"H–O": 0.99, "C–H": 1.09, "C–F": 1.36}, "neighbours": {"C1 and C3": "2 H at 1.09 Å (108° apart), 1 O at 1.41 Å and 1 C at 1.51 Å (O–C–C 109 to 112°)", "C2 and C4": "2 F at 1.36 to 1.37 Å (106 to 107° apart) and 2 C at 1.51 to 1.54 Å", "H1 and H2": "1 O at 0.99 Å, facing 1 O at 1.72 to 1.75 Å (O–H···O 164 to 170°)", "H3, H4, H5 and H6": "1 C at 1.09 Å", "O1 and O2": "1 H at 0.99 Å and 1 C at 1.41 Å", "F1, F2, F3 and F4": "1 C at 1.36 to 1.37 Å"}, "lowest_mixture_of_other_formulas": [{"formula": "(H3O)(HF)3F", "space_group": "P-1", "share_of_atoms": 0.688, "formation_energy_eV_per_atom": -1.541, "structure_is_from": "the Materials Project"}, {"formula": "C", "share_of_atoms": 0.219}, {"formula": "CO2", "space_group": "Pa-3", "share_of_atoms": 0.094, "formation_energy_eV_per_atom": -1.384, "structure_is_from": "the Materials Project"}], "energy_above_that_mixture_meV_per_atom": 243}, "measured": ["Measured at 200 K: a = 5.439 Å, b = 8.694 Å, c = 12.412 Å and β = 99.77° (Reichvilser et al., Acta Crystallographica E, 2008; COD 2220668). The relaxed volume is 7.1% smaller. In the measured cell, the relaxed fractional coordinates put every atom but H within 0.09 Å of its measured place, and every H within 0.25 Å. A measured place of H is often rough, above all where it was found with X-rays, which hardly see H and put it too near the atom that it is bonded to.", "Measured: volume 9.04 Å³/atom (200 K, diffraction)."], "structure": {"cell": {"a": 5.25, "b": 8.465, "c": 12.267, "beta": 99.87}, "sites": [["C", "4e", 0.0509, 0.2421, 0.0412], ["C", "4e", 0.2372, 0.738, 0.9969], ["C", "4e", 0.3295, 0.6305, 0.6925], ["C", "4e", 0.336, 0.7229, 0.1221], ["H", "4e", 0.0025, 0.6345, 0.7492], ["H", "4e", 0.077, 0.1253, 0.1807], ["H", "4e", 0.1172, 0.1367, 0.003], ["H", "4e", 0.1495, 0.1555, 0.5142], ["H", "4e", 0.429, 0.6611, 0.7754], ["H", "4e", 0.4398, 0.5377, 0.6599], ["O", "4e", 0.0748, 0.5767, 0.6918], ["O", "4e", 0.1046, 0.2349, 0.158], ["F", "4e", 0.1977, 0.6035, 0.1599], ["F", "4e", 0.3159, 0.606, 0.9481], ["F", "4e", 0.3668, 0.6376, 0.4596], ["F", "4e", 0.4133, 0.1741, 0.365]], "relaxed_in": "r²SCAN+rVV10", "before_relaxation": {"source": "a measured one from the Crystallography Open Database", "space_group": "P2_1/c", "cell": {"a": 5.439, "b": 8.694, "c": 12.412, "beta": 99.77}, "sites": [["C", "4e", 0.0363, 0.2422, 0.04], ["C", "4e", 0.2415, 0.7386, 0.9974], ["C", "4e", 0.3308, 0.6325, 0.6901], ["C", "4e", 0.3355, 0.7248, 0.1209], ["H", "4e", 0.028, 0.625, 0.7357], ["H", "4e", 0.069, 0.143, 0.1751], ["H", "4e", 0.0939, 0.1468, 0.0086], ["H", "4e", 0.1263, 0.1698, 0.5142], ["H", "4e", 0.4099, 0.6556, 0.7662], ["H", "4e", 0.4293, 0.5505, 0.6621], ["O", "4e", 0.0851, 0.5792, 0.6895], ["O", "4e", 0.0891, 0.2346, 0.1557], ["F", "4e", 0.2027, 0.6092, 0.1585], ["F", "4e", 0.3181, 0.611, 0.9492], ["F", "4e", 0.3659, 0.641, 0.4608], ["F", "4e", 0.423, 0.1763, 0.3658]]}}, "notes_on_the_results": {"notes": ["DFT reaches this structure both by itself and after a learned potential has taken the relaxation's first steps. No distortion of lower symmetry was looked for, except any that an order of spins or orbitals brings, so the crystal may be unstable against one.", "Its volume ends 7% smaller than in the measured structure from which it began. The calculation leaves out thermal and zero-point expansion.", "The strongest bonds, judged by their lengths, form separate C₄H₆O₂F₄ groups, and the shortest contact between those is H–O at 1.72 Å. Between atoms other than H it is F–F at 2.66 Å.", "The relaxed crystal is itself among the listed phases, and the Materials Project or the COD lists a sample in its space group.", "No moments survive from a start with parallel spins.", "The band gap is direct, at the zone-boundary point k = (0.5, 0, 0). The valence bands are as high at a point near k = (0.12, 0, −0.26), to within 0.01 eV. Here k is in the reciprocal axes of the conventional cell."]}, "run_times": {"relaxation_and_ground_state": ["The learned potential PET-MAD, first guess at the structure, which DFT may not use (64 atoms): 23 s on 4 vCPUs (Intel Xeon).", "r²SCAN+rVV10 single point, 2 runs (64 atoms, spin-polarised): 11 s (20 k-points) and 13 s (16 k-points) on 16 vCPUs (AMD EPYC).", "r²SCAN+rVV10 relaxation, 4 runs (64 atoms): from 12 s (16 k-points, 9 steps) to 26 s (16 k-points, 12 steps) on 16 vCPUs, summing to 69 s.", "r²SCAN+rVV10 single point with band energies, 2 runs (64 atoms, 20 k-points): 8 s (bands at 16 k-points) and 40 s (bands at 75 k-points) on 16 vCPUs.", "Together these used 39 vCPU-minutes."]}}